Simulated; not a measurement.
{"formula": "CaMnGa4", "space_group": "Pmma", "property": "relaxed structure and formation energy", "method": {"name": "r²SCAN", "program": "dft", "known_error": "On magnetic metals in our tests, it missed measured formation enthalpies by 0.08 eV per atom and volumes by 2% on average. Its competing phases and elements may have used any of our builds. Put on one zero, their energies agreed within 0.13 meV per atom in nine of ten, but about one magnetic run in fifty ended in another state."}, "notes": ["A learned potential took the relaxation's first steps, and DFT finished it. No distortion of lower symmetry was looked for, except any that an order of spins or orbitals brings, so the crystal may be unstable against one.", "The hull is built from a list of measured and predicted phases of these elements, in the same method. Most of those were relaxed by a learned potential and then loosely by DFT, which in a few left the potential's cell as it was.", "In our tests the cohesive energies of 22 transition metals missed by 0.4 eV per atom on average, and a compound carries its elements' errors in proportion.", "The states at the Fermi level are averaged over about 0.1 eV.", "A label such as Ga1 counts that element's sites, in the structure's order.", "Our list of phases has no other structure of this formula, so none was compared.", "r²SCAN can give a metal moments that are too large, or that the real one lacks, and can choose the wrong order."], "values": {"formation_energy_eV_per_atom": -0.287, "energy_above_hull_meV_per_atom": 118, "cohesive_energy_eV_per_atom": 3.06, "band_gap_eV": 0.0, "states_at_fermi_level_per_eV_per_atom": 0.41, "unenhanced_sommerfeld_coefficient_mJ_per_K2_per_mol_of_atoms": 0.96, "density_g_per_cm3": 5.69, "volume_Å3_per_atom": 18.17, "magnetic_order": "antiferromagnetic", "kind_of_order_is_decided_in_this_method": true, "net_moment_μB_per_formula_unit": 0.0, "dimensions_of_bonding": 3, "is_polar": false, "nearest_neighbours_Å": {"Mn–Ga": 2.39, "Ca–Mn": 2.99}, "neighbours": {"Ca": "1 Mn at 2.99 Å and 12 Ga at 3.03 to 3.30 Å", "Mn": "8 Ga (2 at 2.39, 4 at 2.60 and 2 at 2.64 Å) and 1 Ca at 2.99 Å", "Ga1": "2 Mn at 2.39 Å (180° apart), 8 Ga (4 at 2.81 and 4 at 3.01 Å) and 2 Ca at 3.26 Å [distorted cuboctahedron]", "Ga2": "2 Mn at 2.64 Å, 8 Ga (4 at 2.81, 2 at 2.92 and 2 at 3.07 Å) and 2 Ca at 3.03 Å [distorted cuboctahedron]", "Ga3": "2 Mn at 2.60 Å, 6 Ga at 2.79 to 3.07 Å and 4 Ca (2 at 3.18 and 2 at 3.30 Å)"}, "shortest_distances_of_other_pairs_Å": {"Ca–Ca": 4.0, "Mn–Mn": 4.0}, "lowest_mixture_of_other_formulas": [{"formula": "CaGa4", "space_group": "I4/mmm", "share_of_atoms": 0.417, "formation_energy_eV_per_atom": -0.422, "structure_is_from": "the Materials Project"}, {"formula": "MnGa", "space_group": "P4/mmm", "share_of_atoms": 0.333, "formation_energy_eV_per_atom": -0.236, "structure_is_from": "the Materials Project"}, {"formula": "CaGa2", "space_group": "P6_3/mmc", "share_of_atoms": 0.25, "formation_energy_eV_per_atom": -0.601, "structure_is_from": "the Materials Project"}], "energy_above_that_mixture_meV_per_atom": 118}, "structure": {"cell": {"a": 7.8, "b": 3.995, "c": 6.997}, "sites": [["Ca", "2e", 0.25, 0, 0.3738], ["Mn", "2e", 0.25, 0, 0.8016], ["Ga", "2a", 0, 0, 0], ["Ga", "2f", 0.25, 0.5, 0.0479], ["Ga", "4j", 0.063, 0.5, 0.6864]], "relaxed_in": "r²SCAN", "before_relaxation": {"source": "a calculated one from the Alexandria database", "space_group": "Pmma", "cell": {"a": 7.892, "b": 3.948, "c": 7.051}, "sites": [["Ca", "2e", 0.25, 0, 0.3783], ["Mn", "2e", 0.25, 0, 0.8083], ["Ga", "2a", 0, 0, 0], ["Ga", "2f", 0.25, 0.5, 0.0496], ["Ga", "4j", 0.0659, 0.5, 0.6865]]}}, "notes_on_the_results": {"notes": ["The formation energy is relative to fcc Ca, antiferromagnetic δ-Mn (lower in r²SCAN than its usual form) and α-Ga."]}, "run_times": {"relaxation_and_ground_state": ["The learned potential PET-OMat, first guess at the structure, which DFT may not use (12 atoms): 9 s on 4 vCPUs (AMD EPYC).", "r²SCAN single point, 2 runs (12 atoms): 20 s (224 k-points, light settings) and 25 s (54 k-points, spin-polarised) on 4 vCPUs (Intel Xeon).", "r²SCAN single point, 25 runs (spin-polarised): from 6 s (12 atoms, 192 k-points, light settings) to 48 s (24 atoms, 112 k-points, light settings) on 16 vCPUs, summing to 7.2 min.", "r²SCAN relaxation, 4 runs (spin-polarised): from 13 s (12 atoms, 168 k-points, 6 steps) to 41 s (24 atoms, 192 k-points, 3 steps) on 16 vCPUs (AMD EPYC), summing to 1.8 min.", "r²SCAN single point with band energies (24 atoms, 192 k-points, bands at 124 k-points, spin-polarised): 95 s on 16 vCPUs (AMD EPYC).", "Together these used 2.9 vCPU-hours."]}}